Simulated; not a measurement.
{"formula": "Hf2Ni2InSb", "space_group": "I-42d", "property": "Bader charges", "method": {"name": "r²SCAN, with Bader's analysis of the density", "program": "our DFT code", "known_error": "In our tests on over 100 crystals, our DFT code's and VASP's mean charges of an element differed by 0.01 e in the median, and by about 0.3 e at most, in perchlorates, where our DFT code's match a calculation with all the electrons."}, "notes": ["A Bader charge is not an oxidation state: in a salt it's usually smaller, and in an alloy it also counts how the atoms share the space.", "Our own script averages the atoms' charges, and gives any maximum of the density on a bond between two like atoms of a non-metal or metalloid to those atoms.", "The values leave out spin–orbit coupling.", "The remaining notes are on the crystal's structure and ground state.", "In an intermetallic compound, boride, carbide or silicide of a transition metal, the gap in r²SCAN can be too wide as well as too narrow."], "values": {"mean_charges_e": {"Hf": 1.59, "Ni": -1.16, "In": -0.3, "Sb": -0.56}, "mean_basin_volumes_Å3": {"Hf": 15.2, "Ni": 17.0, "In": 22.4, "Sb": 25.3}}, "structure": {"cell": {"a": 6.07, "c": 12.166}, "sites": [["Hf", "8c", 0, 0, 0.2454], ["Ni", "8d", 0.2603, 0.25, 0.125], ["In", "4a", 0, 0, 0], ["Sb", "4b", 0, 0, 0.5]], "relaxed_in": "r²SCAN", "starting_structure": "a calculated one from the Open Quantum Materials Database"}, "ground_state": {"method": "r²SCAN", "program": "our DFT code", "energy_above_hull_meV_per_atom": 0, "magnetic_order": "none"}, "run_times": {"this_property": ["Our DFT code, r²SCAN single point with Bader charges (12 atoms, 200 k-points): 55 s on 4 vCPUs (AMD EPYC)."]}}